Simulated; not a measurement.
{"formula": "Nb5Si3", "space_group": "I4/mcm", "property": "relaxed structure and ground state", "method": {"name": "PBE+D3", "program": "dft", "in_general": "The crystal is relaxed with density functional theory in a plane-wave PAW code, using PBE+D3, with spin. That is PBE, a GGA functional, with the D3(BJ) correction for dispersion forces. DFT starts from a learned potential's guess (PET-MAD or PET-OMat) where that lies near the starting structure, and from the starting structure too where the guess goes far. A few collinear magnetic orders are tried wherever a moment survives, and the relaxation keeps the starting symmetry unless such an order lowers it. All this is at 0 K, for perfectly ordered crystals, without zero-point energy, spin–orbit coupling or a Hubbard U."}, "values": {"volume_Å3_per_atom": 15.7, "density_g_per_cm3": 7.26, "formation_energy_eV_per_atom": -0.751, "band_gap_eV": 0.0, "magnetic_order": "none"}, "structure": {"cell": {"a": 6.532, "c": 11.776}, "sites": [["Nb", "4c", 0, 0, 0], ["Nb", "16l", 0.1659, 0.6659, 0.1495], ["Si", "4a", 0, 0, 0.25], ["Si", "8h", 0.3707, 0.8707, 0]], "relaxed_in": "PBE+D3", "starting_structure": "a measured one from the Crystallography Open Database", "before_relaxation": {"space_group": "I4/mcm", "cell": {"a": 6.57, "c": 11.884}, "sites": [["Nb", "4c", 0, 0, 0], ["Nb", "16l", 0.166, 0.666, 0.15], ["Si", "4a", 0, 0, 0.25], ["Si", "8h", 0.375, 0.875, 0]]}}, "measured": ["Measured at an unlisted temperature: a = 6.570 Å and c = 11.884 Å (Monatshefte für Chemie 86, 859, 1955; COD 1528784). The relaxed volume is 2.0% smaller. In the measured cell, the relaxed fractional coordinates put every atom within 0.04 Å of its measured place. One Si atom's nearest Si in the measured crystal lies at 2.32 Å, and in the relaxed one those two lie 2.39 Å apart. Either the calculation or the measurement may be at fault, since published coordinates are often much less sure than the cell."], "notes_on_the_results": {"notes": ["Relaxed Nb₅Si₃: space group I4/mcm, 16 atoms in the primitive cell, 15.70 Å³ per atom, 7.26 g/cm³", "Neighbours: Nb1 has 6 Si (4 at 2.56 and 2 at 2.94 Å) and 8 Nb at 3.01 Å. Nb2 has 5 Si (1 at 2.58, 2 at 2.62 and 2 at 2.71 Å) and 11 Nb at 2.83 to 3.52 Å. Si1 has 10 Nb (8 at 2.71 and 2 at 2.94 Å). Si2 has 1 Si at 2.39 Å and 8 Nb (2 at 2.56, 2 at 2.58 and 4 at 2.62 Å).", "Formation energy: −0.751 eV per atom, from bcc Nb (space group Im-3m) and Si (space group Fd-3m).", "Magnetism: no moments. No lower state came from starting with parallel spins.", "Band gap (PBE+D3): none, so it is a metal. The density of states at the Fermi level, averaged over about 0.1 eV, is 0.39 per eV per atom."]}, "run_times": {"this_calculation": ["PBE+D3 single point, 5 runs (16 atoms): from 17 s (147 k-points, light settings) to 42 s (432 k-points) on 4 vCPUs (Intel Xeon), summing to 2.4 min.", "PBE+D3 relaxation (16 atoms, 144 k-points, 6 steps): 48 s on 4 vCPUs (Intel Xeon).", "PBE+D3 single point with band energies (16 atoms, 200 k-points, bands at 90 k-points): 7 s on 16 vCPUs (AMD EPYC).", "s-dftd3, D3 dispersion energies at several volumes (16 atoms): 1 s on 4 vCPUs (AMD EPYC).", "Together these used 15 vCPU-minutes."]}}